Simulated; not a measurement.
{"what": "The passage of one Se atom through monolayer h-BN with a six-atom hole (one ring).", "series": ["Non-metal atoms through monolayer h-BN with a six-atom hole (one ring) (the atom changes)", "Se atoms through openings in monolayer h-BN (the opening changes)", "Se atoms through sheets with a six-atom hole (one ring) (the sheet changes)"], "method": "Plane-wave PAW DFT in VASP 6.6.1, with Gaussian smearing of 0.01 eV, and a correction of the energy for the cell's dipole. Structures, and every value that names no other method, are from r²SCAN+rVV10 on Γ alone, at its own lattice constant. Structures, paths and vibrations are on quicker settings (450 eV, coarser grids and softer datasets), and the values under energies are single points at 500 eV. At each minimum and top the next lower total moment was tried too. So was the next higher, if the free guest and the empty sheet have that much, if moments were opposed, or if the gap for turning a spin was under 1.2 eV. Where a low-lying state had two or more unpaired electrons on separate atoms, one start with those opposed was tried as well. The values of HSE06+D3(BJ), rev-vdW-DF2, RPBE+D3(0) are single points at those structures, from r²SCAN+rVV10's lowest spin state and any of another total within 0.4 eV, and not their own minima or saddles. D3 is added by the library dftd3, with no three-body term. The periodic cell is neutral, with one guest, and the sheet free-standing, with no substrate or field. Spin is collinear, with no spin–orbit coupling. Energies are static, with no zero-point or thermal terms, except where they say so.", "search": "The learned potential PET-MAD-S 1.6 proposed the structures: it dropped the atom on up to ten spots of each face (or of one, where they're alike) and put it at 16 random places in the sheet, all within 3.5 Å of the defect's middle. The minima and tops given here were then relaxed in r²SCAN+rVV10, with every atom free and the cell fixed, by our own optimiser. A hop's images were roughly relaxed across it, each with a spring to its proposed place, and its saddle was then converged with no spring. A saddle's order was tested only in the guest's own vibrations. The atom was also dropped into the widest channel in r²SCAN+rVV10 itself, and straight over the potential's best landing if that lay within the sheet and no other drop had reached it. The path is the lowest over all those hops, which may be joined through copies by symmetry. Hops that looked far lower than the highest weren't climbed. No path was tried on which the atom stays behind in place of one of the sheet's, or carries one away, so a lower route may exist.", "lab_check": "This kind missed its only measured barrier: r²SCAN+rVV10 gives 4.2 eV for H through flat graphene, four times the 1.0 eV that one lab infers for it (Sun et al., arXiv:1912.09220), perhaps of another process. H's binding to graphene is within 3% of a value inferred from its lifetime on graphite, and Si's bond in graphene's vacancy within 4% of its imaged length. Six of seven observed sites or moments are right. The exception is H on h-BN, which is seen on B in a thin film, and here rests unbonded. Nothing is checked for the chalcogenides, or for a barrier at a defect.", "known_errors": "The search can miss a lower path or minimum. Two random cases that were searched again, harder and from another seed, gave the same within 1 meV, which is too few to say how often. The cell's size is still untested for atoms. The other functionals are at the main one's lattice constant, so part of their spread is strain. In graphene and h-BN, RPBE gains about 0.8 eV for each Å by which the sheet's bonds lengthen in all, which can be most of a low barrier, and rev-vdW-DF2 a third of that. ", "definitions": "A minimum counts if the guest has pulled none of the sheet's atoms from its place and lies within 4.3 Å of the defect's axis, or else only where no other was found. A landing is the lowest such one that an atom dropped from that side relaxed into, which can lie within the sheet, or any lower one on the paths at over 0.5 Å from the middle on that side, if the way from there has the same top. A barrier is the path's top over that landing, so it leaves out the energy to get away again afterwards. The binding energy is the free atom's and the empty sheet's, less that of the deepest minimum that counts, which needn't lie on the path. A height is over the sheet's middle plane, as that lies about the atom. ", "empty_sheet": {"cell": "B33N33", "lattice_constant_A": 2.498, "faces_are_alike": true, "widest_straight_channel_radius_to_the_nuclei_A": 2.83, "buckling_A": 0.04, "cell_moment_muB": 0, "gap_between_the_cells_levels_at_Γ_eV": {"r²SCAN+rVV10": 3.07, "HSE06+D3(BJ)": 3.99}, "about": "It was relaxed from the lowest form that an earlier search, in our DFT code, had found from starts near the plain cut. One whose atoms have hopped to other sites could be lower.", "largest_move_as_the_opening_relaxed_A": 0.34}, "free_atom_moment_muB": {"r²SCAN+rVV10": 2.0, "HSE06+D3(BJ)": 2.0, "rev-vdW-DF2": 2.0, "RPBE+D3(0)": 2.0}, "outcome": "From above the atom relaxes as far as it does from below, so no barrier was found on the way in. What holds it back is the depth of its minimum. In r²SCAN+rVV10 the opening holds the atom 5.1 eV more tightly than the perfect sheet's face does, so getting away costs more than passing.", "energies": {"barrier_from_above_eV": {"r²SCAN+rVV10": 0.0}, "binding_energy_eV": {"r²SCAN+rVV10": 5.53, "HSE06+D3(BJ)": 5.58, "rev-vdW-DF2": 5.67, "RPBE+D3(0)": 5.34}, "deepest_minimum_over_an_adatom_on_the_perfect_sheet_eV": {"r²SCAN+rVV10": -5.08, "HSE06+D3(BJ)": -5.1, "rev-vdW-DF2": -5.0, "RPBE+D3(0)": -4.93}}, "agreement": {"binding_energy": "The 4 functionals span 0.33 eV (6% of r²SCAN+rVV10's value), and agree on the sign."}, "landing_from_above": {"height_A": 0.01, "nearest_neighbours_A": {"B": [1.99], "N": [1.99]}, "moment_in_the_guest's_paw_sphere_muB": 0.0, "guest_bader_charge_e": -0.1, "largest_move_of_a_sheet_atom_A": 0.32, "cell_moment_muB": 0, "gap_between_the_cells_levels_at_Γ_eV": {"r²SCAN+rVV10": 2.51, "HSE06+D3(BJ)": 3.22}}, "held_in_the_widest_channel": {"about": "In r²SCAN+rVV10 on the quicker settings, with the atom held at the height at which that is narrowest, and all else roughly relaxed on a spring. It needn't be a minimum or a saddle.", "over_the_free_atom_eV": -2.23}, "structures": {"about": "Cartesian positions in Å, from r²SCAN+rVV10, of the guest and then of 24 of the sheet's atoms about its way.", "cell": [[14.99, 0.0, 0.0], [-7.495, 12.982, 0.0], [0.0, 0.0, 14.0]], "empty": ["B -1.15 3.59 0.01", "N 0.00 2.83 0.00", "N -1.24 5.05 0.01", "B 2.53 -2.79 0.01", "N 2.45 -1.42 0.00", "B 2.79 1.61 -0.01", "N 3.76 0.70 -0.01", "B 1.15 3.59 -0.01", "N 2.48 2.91 -0.02", "B 3.68 -0.80 0.00", "N -3.75 -3.60 -0.01", "N -5.00 -1.45 -0.01", "B -5.03 1.44 0.01", "N -3.76 0.70 0.01", "B -1.27 -5.08 0.00", "B -2.53 -2.79 -0.01", "N -1.28 -3.61 0.00", "B -3.68 -0.80 0.00", "N -2.45 -1.42 0.00", "B -2.79 1.61 0.01", "B -3.76 3.64 0.02", "N -2.48 2.91 0.02", "B 0.00 -3.22 0.00", "N 1.28 -3.61 0.01"], "landing_from_above": ["Se -1.10 0.04 0.01", "B -1.19 3.53 0.01", "N 0.01 2.81 0.01", "N -1.24 5.02 0.01", "B 2.55 -2.80 -0.01", "N 2.45 -1.43 -0.01", "B 2.79 1.62 0.00", "N 3.75 0.70 -0.02", "B 1.15 3.58 0.01", "N 2.49 2.92 0.01", "B 3.68 -0.80 -0.02", "N -3.73 -3.55 0.00", "N -5.03 -1.44 -0.02", "B -5.04 1.45 -0.01", "N -3.81 0.73 -0.01", "B -1.25 -5.05 0.02", "B -2.51 -2.76 0.01", "N -1.26 -3.54 0.01", "B -3.80 -0.70 -0.01", "N -2.53 -1.35 0.00", "B -2.55 1.40 0.00", "B -3.73 3.57 0.01", "N -2.49 2.83 0.01", "B 0.04 -3.20 0.01", "N 1.30 -3.62 0.00"]}, "run_times": ["r²SCAN+rVV10 relaxations of the perfect sheet's unit in VASP, at eight lattice constants (2 atoms): 412 s on 8 vCPUs (AMD EPYC).", "r²SCAN+rVV10 relaxation in VASP, with any trials of other spin states, 6 runs (66 to 67 atoms): 265 to 8,223 s each on 16 vCPUs (AMD EPYC).", "a search for resting places and paths, by the learned potential PET-MAD-S 1.6 (67 atoms): 156 s on 8 vCPUs (AMD EPYC).", "r²SCAN+rVV10 relaxation of one image across its path, in VASP (67 atoms): 3,528 s on 16 vCPUs (AMD EPYC).", "single points in VASP, with any trials of other spin states, by r²SCAN+rVV10, rev-vdW-DF2, RPBE+D3(0), 2 runs (66 to 67 atoms): 318 to 2,077 s each on 16 vCPUs (AMD EPYC, Intel Xeon).", "single points in VASP, with any trials of other spin states, by r²SCAN+rVV10, HSE06+D3(BJ), 2 runs (66 to 67 atoms): 287 to 866 s each on 32 vCPUs (AMD EPYC, Intel Xeon).", "single points in VASP, with any trials of other spin states, by r²SCAN+rVV10, rev-vdW-DF2, RPBE+D3(0) (1 atoms): 380 s on 8 vCPUs (AMD EPYC).", "single points in VASP, with any trials of other spin states, by r²SCAN+rVV10, HSE06+D3(BJ) (1 atoms): 263 s on 8 vCPUs (AMD EPYC).", "single points in VASP, with any trials of other spin states, by r²SCAN+rVV10 (1 atoms): 141 s on 8 vCPUs (AMD EPYC)."]}